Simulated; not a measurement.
{"formula": "BaMg2In3", "space_group": "Cmcm", "property": "electric field gradients and quadrupole couplings", "method": {"name": "r²SCAN", "program": "dft", "known_error": "In our tests on 74 crystals, 83 quadrupole couplings of various elements lay typically 10% from the measured ones, and within 25% four times in five, though small ones can be far off."}, "notes": ["The gradients are for atoms at rest. Vzz is the tensor's principal value of largest size. A coupling is the size of eQVzz/h, for the isotope's tabulated quadrupole moment Q (Stone, IAEA, INDC(NDS)-0833, 2021). A site's number counts its element's sites in the structure's order.", "Spin–orbit coupling is left out, which can move the gradients at and beside In. In our tests it moved some heavy elements' by next to nothing, and Bi's in Bi₂Se₃ by over half."], "caution": "Some of these results are doubtful; see the notes after them.", "values": {"sites": {"Ba": {"Vzz_1e21_V_per_m2": -4.37, "asymmetry": 0.11, "isotope": "137Ba", "quadrupole_coupling_size_MHz": 24.9, "highest_NQR_line_MHz": 12.5}, "Mg": {"Vzz_1e21_V_per_m2": 0.46, "asymmetry": 0.53, "isotope": "25Mg", "quadrupole_coupling_size_MHz": 2.23, "highest_NQR_line_MHz": 0.637}, "In1": {"Vzz_1e21_V_per_m2": 4.83, "asymmetry": 0.45, "Vzz_axis": "along c", "isotope": "115In", "quadrupole_coupling_size_MHz": 90.1, "highest_NQR_line_MHz": 14.8}, "In2": {"Vzz_1e21_V_per_m2": -8.73, "asymmetry": 0.28, "Vzz_axis": "along b", "isotope": "115In", "quadrupole_coupling_size_MHz": 163, "highest_NQR_line_MHz": 27.0}}}, "structure": {"cell": {"a": 11.922, "b": 9.545, "c": 6.087}, "sites": [["Ba", "4c", 0, 0.1739, 0.25], ["Mg", "8e", 0.2835, 0, 0], ["In", "4c", 0, 0.5543, 0.25], ["In", "8g", 0.1826, 0.7743, 0.25]], "relaxed_in": "r²SCAN", "starting_structure": "a calculated one from the Alexandria database"}, "ground_state": {"method": "r²SCAN", "program": "dft", "energy_above_hull_meV_per_atom": 91, "magnetic_order": "none"}, "notes_on_the_results": {"notes": ["By Löwdin's projections, In1's p orbital along the axis of Vzz holds 0.77 electrons, and the two across it 0.88 each on average; In2's p orbital along the axis of Vzz holds 1.07 electrons, and the two across it 0.79 each on average. These counts move charge from anions to cations, so they compare only between sites with like neighbours, and to about 0.03 electron. In our tests such counts followed large changes of a gradient, but not always those of about 10%.", "At Ba and Mg, a coarser mesh of k-points may change the gradient by up to a quarter, or by 0.04 × 10²¹ V/m² where it is small."]}, "run_times": {"this_property": ["r²SCAN single point with electric field gradients, 2 runs (12 atoms): 20 s (588 k-points) and 21 s (288 k-points) on 16 vCPUs.", "r²SCAN single point (12 atoms, 288 k-points): 15 s on 16 vCPUs (AMD EPYC).", "Together these used 15 vCPU-minutes."]}}